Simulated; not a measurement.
{"formula": "MgCu8Zn2", "space_group": "Immm", "property": "electric field gradients and quadrupole couplings", "method": {"name": "r²SCAN", "program": "dft", "known_error": "In our tests on 74 crystals, 83 quadrupole couplings of various elements lay typically 10% from the measured ones, and within 25% four times in five, though small ones can be far off."}, "notes": ["The gradients are for atoms at rest. Vzz is the tensor's principal value of largest size. A coupling is the size of eQVzz/h, for the isotope's tabulated quadrupole moment Q (Stone, IAEA, INDC(NDS)-0833, 2021). A site's number counts its element's sites in the structure's order."], "caution": "Some of these results are doubtful; see the notes after them.", "values": {"sites": {"Mg": {"Vzz_1e21_V_per_m2": 0.88, "asymmetry": 0.24, "isotope": "25Mg", "quadrupole_coupling_size_MHz": 4.22, "highest_NQR_line_MHz": 1.25}, "Cu1": {"Vzz_1e21_V_per_m2": 4.78, "asymmetry": 0.66, "Vzz_axis": "along b", "isotope": "63Cu", "quadrupole_coupling_size_MHz": 25.4, "highest_NQR_line_MHz": 13.6}, "Cu2": {"Vzz_1e21_V_per_m2": 3.39, "asymmetry": 0.54, "Vzz_axis": "along c", "isotope": "63Cu", "quadrupole_coupling_size_MHz": 18.1, "highest_NQR_line_MHz": 9.46}, "Cu3": {"Vzz_1e21_V_per_m2": 1.37, "asymmetry": 0.7, "Vzz_axis": "at 88° to its shortest bond (to Cu)", "isotope": "63Cu", "quadrupole_coupling_size_MHz": 7.28, "highest_NQR_line_MHz": 3.93}, "Zn": {"Vzz_1e21_V_per_m2": -4.11, "asymmetry": 0.43, "isotope": "67Zn", "quadrupole_coupling_size_MHz": 12.1, "highest_NQR_line_MHz": 3.51}}}, "structure": {"cell": {"a": 2.71, "b": 8.32, "c": 12.439}, "sites": [["Mg", "2a", 0, 0, 0], ["Cu", "4h", 0, 0.2207, 0.5], ["Cu", "4j", 0.5, 0, 0.1885], ["Cu", "8l", 0, 0.2481, 0.1655], ["Zn", "4i", 0, 0, 0.361]], "relaxed_in": "r²SCAN", "starting_structure": "a calculated one from the Alexandria database"}, "ground_state": {"method": "r²SCAN", "program": "dft", "energy_above_hull_meV_per_atom": 95, "magnetic_order": "none"}, "notes_on_the_results": {"notes": ["At Cu1, a coarser mesh of k-points changes the gradient by 5%.", "At Cu3, a coarser mesh of k-points changes the gradient by 8%.", "By Löwdin's projections, Cu1's d orbitals hold 9.83 electrons, and dxy + dx²−y² − (dxz + dyz)/2 − dz² is −0.01, with z along the axis of Vzz; Cu2's d orbitals hold 9.83 electrons, and dxy + dx²−y² − (dxz + dyz)/2 − dz² is 0.00, with z along the axis of Vzz; Cu3's d orbitals hold 9.81 electrons, and dxy + dx²−y² − (dxz + dyz)/2 − dz² is 0.00, with z along the axis of Vzz. These counts move charge from anions to cations, so they compare only between sites with like neighbours, and to about 0.03 electron. A positive imbalance makes Vzz more positive, but uneven p orbitals, which aren't counted, often outweigh it.", "At Mg and Zn, a coarser mesh of k-points may change the gradient by up to a quarter, or by 0.04 × 10²¹ V/m² where it is small."]}, "run_times": {"this_property": ["r²SCAN single point with electric field gradients (11 atoms, 1,536 k-points): 54 s on 16 vCPUs (Intel Xeon).", "r²SCAN single point with electric field gradients (11 atoms, 648 k-points): 92 s on 4 vCPUs (Intel Xeon).", "r²SCAN single point (11 atoms, 648 k-points): 2.7 min on 4 vCPUs (Intel Xeon).", "Together these used 31 vCPU-minutes."]}}